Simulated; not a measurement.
{"formula": "TiRhGe", "space_group": "P-62m", "property": "orbital make-up of the electronic states", "method": {"name": "r²SCAN, with Löwdin's projections of the states", "program": "our DFT code", "known_error": "In our tests on 61 crystals, our DFT code and VASP agreed within 0.05 eV on a centre and 1 point on a share nine times in ten, but another choice of orbitals often changes a share by 10 to 60% of itself, and typically moves a centre by 0.1 eV, or by 0.3 for an early metal's d and 0.7 for a metal's p."}, "notes": ["Our DFT code projects the states on free atoms' orbitals, made orthogonal by Löwdin's method, and our own script averages over energy, so counts and shares are approximate.", "A shell's centre is the mean energy of the middle 80% of its filled states, over all its element's atoms, and its marks are the means around their 10% and 90% points. Its count includes its share of the bonds, so a formally empty shell has one too.", "Energies are from the Fermi level, and states are counted down to −12 eV, or −17 for Ti 3d, Ge 4s and Ge 4p. A shell may have gaps between its marks, so its centre is a mean and needn't be a level. Weight in a distant band can pull a mark far out, and the centre too.", "Densities of states are of both spins, and are converged to about 5%, except beside narrow peaks and in dips. Those at the Fermi level are averaged over about 0.1 eV, so beside a steep edge they take in its tail.", "The rest of the states lies in shells that aren't named, such as most elements' outer s, or in no orbital, as between the atoms. Most metals' empty p shells aren't projected on, so their neighbours' counts and shares take in part of that weight."], "caution": "The crystal's structure or ground state is in some doubt; see the notes after the results.", "structure": {"cell": {"a": 6.415, "c": 3.805}, "sites": [["Ti", "3f", 0.4274, 0, 0], ["Rh", "3g", 0.7489, 0, 0.5], ["Ge", "1a", 0, 0, 0], ["Ge", "2d", "1/3", "2/3", 0.5]], "relaxed_in": "r²SCAN", "starting_structure": "a calculated one from the Alexandria database"}, "values": {"filled_shells": {"Ti 3d": {"electrons_per_atom": 2.8, "centre_eV": -2.08, "lower_mark_eV": -5.4, "upper_mark_eV": -0.3}, "Rh 4d": {"electrons_per_atom": 8.3, "centre_eV": -3.23, "lower_mark_eV": -5.3, "upper_mark_eV": -1.3}, "Ge 4s": {"electrons_per_atom": 1.4, "centre_eV": -9.78, "lower_mark_eV": -10.7, "upper_mark_eV": -5.7}, "Ge 4p": {"electrons_per_atom": 3.1, "centre_eV": -3.84, "lower_mark_eV": -5.8, "upper_mark_eV": -1.2}}, "states_at_the_fermi_level_per_eV_per_atom": 0.83, "mean_states_per_eV_per_atom_in_ranges_from_the_fermi_level": {"−1.5 to 0 eV": 0.6, "−0.3 to 0 eV": 0.61, "0 to 0.3 eV": 0.95, "0 to 1.5 eV": 1.06}, "shares_at_the_fermi_level_percent": {"Ti 3d": 55, "Rh 4d": 32, "Ge 4p": 8, "Ge 4s": 1, "the rest": 4}, "states_at_the_fermi_level_per_eV_per_atom_of_its_element": {"Ti 3d": 1.36, "Rh 4d": 0.79, "Ge 4s": 0.034, "Ge 4p": 0.2}}, "ground_state": {"method": "r²SCAN", "program": "our DFT code", "energy_above_hull_meV_per_atom": 22, "magnetic_order": "none"}, "notes_on_the_results": {"notes": ["Within 1.5 eV of the Fermi level the density of states, per eV and atom and averaged over about 0.1 eV, is highest (1.45) at +1.40 eV. Within 1.5 eV of the Fermi level it is lowest (0.39) at −0.65 eV.", "The remaining notes are on the crystal's structure and ground state.", "The crystal lies 22 meV per atom above another structure of this formula, one from the Materials Project in space group Ima2."]}, "run_times": {"this_property": ["Our DFT code, r²SCAN single point with density of states (9 atoms, 441 k-points, 2,448-point k-mesh for the density of states): 36 s on 16 vCPUs (Intel Xeon)."]}}